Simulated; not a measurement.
{"formula": "LiP7", "space_group": "I4_1/acd", "property": "elastic stiffness", "method": {"name": "r²SCAN, from the stresses under strains of about 1% with the atoms relaxed, at 0 K", "program": "dft", "known_error": "In our tests of r²SCAN on semiconductors and insulators without moments, the bulk modulus was typically 6% from the measured one (167 crystals), and the shear modulus 4%, mostly too high (57)."}, "notes": ["The constants are the independent ones, in Voigt's notation, with x along a and y in the plane of a and b.", "The first three moduli are a polycrystal's, as Hill's means of Reuss's and Voigt's bounds, and they give the sound speeds and the Debye temperature. The hydrostatic bulk modulus is a single crystal's, in the limit of zero pressure. The minimum conductivity is Cahill's estimate of what vibrations alone would carry in the same solid fully disordered, at high temperature, and isn't the crystal's.", "An elastically stable crystal can still have unstable vibrations.", "The remaining notes are on the crystal's structure and ground state.", "The gap in r²SCAN is typically 20 to 30% too narrow, by our tests."], "values": {"bulk_modulus_GPa": 22.0, "shear_modulus_GPa": 14.1, "young_modulus_GPa": 34.8, "poisson_ratio": 0.24, "elastically_stable": true, "elastic_constants_GPa": {"C11": 37.8, "C12": 10.0, "C13": 12.0, "C33": 58.5, "C44": 18.1, "C66": 6.6}, "density_g_per_cm3": 2.17, "hydrostatic_bulk_modulus_GPa": 21.5, "bulk_modulus_bounds_GPa": [21.5, 22.5], "shear_modulus_bounds_GPa": [12.9, 15.2], "universal_anisotropy_index": 0.96, "bulk_over_shear_modulus": 1.56, "young_moduli_along_x_y_z_GPa": [33.7, 33.7, 52.5], "linear_compressibilities_along_x_y_z_per_TPa": [18.5, 18.5, 9.49], "longitudinal_sound_speed_km_per_s": 4.33, "transverse_sound_speed_km_per_s": 2.55, "mean_sound_speed_km_per_s": 2.82, "debye_temperature_K": 303, "minimum_lattice_thermal_conductivity_W_per_m_K": 0.68}, "structure": {"origin_choice": 2, "cell": {"a": 13.606, "c": 14.808}, "sites": [["Li", "16f", 0.1317, 0.3817, 0.125], ["P", "16e", 0.4608, 0, 0.25], ["P", "32g", 0.0603, 0.0629, 0.3516], ["P", "32g", 0.0772, 0.0791, 0.0779], ["P", "32g", 0.1783, 0.0454, 0.9648]], "relaxed_in": "r²SCAN", "starting_structure": "a calculated one from the Materials Project"}, "ground_state": {"method": "r²SCAN", "program": "dft", "energy_above_hull_meV_per_atom": 0, "magnetic_order": "none"}, "run_times": {"this_property": ["r²SCAN relaxation in a fixed cell for the elastic constants, 5 runs (64 atoms, 16 k-points): from 18 s (3 steps) to 54 s (6 steps) on 16 vCPUs (AMD EPYC), summing to 3.4 min."]}}